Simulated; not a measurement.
{"formula": "K2YF5", "space_group": "Pnma", "property": "Seebeck coefficient against doping and temperature", "of": {"carriers": "electrons"}, "method": {"name": "Boltzmann equation at a constant relaxation time, on r²SCAN's bands with spin–orbit coupling", "program": "The DFT code and BoltzTraP2 26.3.1", "known_error": "In our only tests with gaps over 1 eV in r²SCAN, on three oxides and TiCoSb, whose gaps reach 2.2 eV, it fell short of all 14 measured coefficients, typically by a third. Our checks add no k-points between the lines that a note describes, so a value can occasionally be off by several times what they show, above all where many bands cross near an edge, as in a supercell."}, "notes": ["Each mass is that of one parabolic band with as many electrons and the same conductivity or Seebeck coefficient.", "The values without an axis are for grains of all orientations side by side.", "While one sign of carrier conducts, the coefficient depends on how the relaxation time changes with energy, and not on its length. The second set of values has scattering in proportion to the density of states, which in doped crystals missed measurements by more, nearly always falling short, and sometimes had the wrong sign.", "The highest power factor is sought among the dopings of 10¹⁷ to 10²¹ per cm³ that give the coefficient the carriers' own sign, and leave the Fermi level within 0.5 eV of the gap.", "Doping only moves the Fermi level in the static crystal's bands, which is crude at 10²¹ per cm³. Phonon drag and polarons are left out, and whether the crystal can be so doped or so heated isn't calculated.", "The remaining notes are on the crystal's structure and ground state.", "The gap of a halide in r²SCAN is typically 25 to 35% too narrow, by our tests."], "structure": {"cell": {"a": 10.723, "b": 7.244, "c": 6.563}, "sites": [["K", "8d", 0.1709, 0.0035, 0.0359], ["Y", "4c", 0.003, 0.25, 0.5652], ["F", "4c", 0.0122, 0.25, 0.8978], ["F", "4c", 0.1683, 0.25, 0.3705], ["F", "4c", 0.3063, 0.25, 0.8383], ["F", "8d", 0.0761, 0.5351, 0.649]], "relaxed_in": "r²SCAN", "starting_structure": "a measured one from the Crystallography Open Database"}, "values": {"net_doping_per_cm3": [1e+18, 1e+19, 1e+20, 1e+21], "seebeck_coefficient_microvolt_per_K": {"300 K": [-418, -226, -75, null], "600 K": [-508, -312, -134, null], "900 K": [-560, -363, -176, null]}, "seebeck_coefficient_with_scattering_by_density_of_states_microvolt_per_K": {"300 K": [-374, -186, -50, null], "600 K": [-461, -266, -97, null], "900 K": [-512, -316, -134, null]}, "seebeck_coefficient_by_axis_microvolt_per_K": {"a": {"300 K": [null, null, -76, null], "600 K": [-508, -312, -135, null], "900 K": [-562, -365, -179, null]}, "b": {"300 K": [-418, -226, -75, null], "600 K": [-507, -311, -134, null], "900 K": [-559, -362, -174, null]}, "c": {"300 K": [-418, -226, -74, null], "600 K": [-507, -311, -134, null], "900 K": [-559, -362, -176, null]}}, "conductivity_over_relaxation_time_1e18_per_ohm_m_s": {"300 K": [0.05, 0.5, 4.8, null], "600 K": [0.049, 0.49, 4.8, null], "900 K": [0.047, 0.47, 4.6, null]}, "conductivity_over_relaxation_time_by_axis_1e18_per_ohm_m_s": {"a": {"300 K": [null, null, 4.9, null], "600 K": [0.05, 0.5, 4.9, null], "900 K": [0.049, 0.48, 4.7, null]}, "b": {"300 K": [0.049, 0.49, 4.8, null], "600 K": [0.048, 0.48, 4.7, null], "900 K": [0.047, 0.47, 4.5, null]}, "c": {"300 K": [0.05, 0.5, 4.8, null], "600 K": [0.049, 0.49, 4.7, null], "900 K": [0.047, 0.47, 4.6, null]}}, "fermi_level_above_the_conduction_band_bottom_eV": {"300 K": [-0.06, 0.01, 0.13, null], "600 K": [-0.17, -0.05, 0.12, null], "900 K": [-0.31, -0.13, 0.09, null]}, "conductivity_mass_in_electron_masses": {"300 K": [0.56, 0.56, 0.58, null], "600 K": [0.58, 0.58, 0.59, null], "900 K": [0.59, 0.6, 0.61, null]}, "seebeck_mass_in_electron_masses": {"300 K": [0.56, 0.56, 0.56, null], "600 K": [0.56, 0.56, 0.56, null], "900 K": [0.56, 0.56, 0.56, null]}, "highest_power_factor_over_relaxation_time_1e10_W_per_m_K2_s": {"300 K": 3.1, "600 K": 8.6, "900 K": 15}, "doping_at_that_power_factor_per_cm3": {"300 K": 3e+19, "600 K": 1e+20, "900 K": 2e+20}, "seebeck_coefficient_at_that_power_factor_microvolt_per_K": {"300 K": -135, "600 K": -134, "900 K": -144}, "gap_of_these_bands_eV": 7.9}, "ground_state": {"method": "r²SCAN", "program": "dft", "energy_above_hull_meV_per_atom": 0, "magnetic_order": "none"}, "notes_on_the_results": {"notes": ["The bands have a gap of 7.90 eV, against a gap of 7.90 eV without spin–orbit coupling.", "Within 0.3 eV of their bottom, the conduction bands have minima at Γ (one valley).", "The sums count the calculated bands' states within 1.2 eV of the band edges, with BoltzTraP2's limit on the Fermi function's argument (fd._FD_XMAX) set to 60. For the second set, our script finds the mean squared velocity at each energy in bins of 0.005 meV, on up to eight randomly shifted k-meshes.", "BoltzTraP2 interpolated the bands from 166 k-points that symmetry leaves distinct, and misses further points near the edges by about 1 meV. The crystal's lattice planes lie up to 10.7 Å apart, so each k-point near a band edge was put on a line of 12 across the zone, at right angles to those planes. As a check, the sums were repeated with lines of half as many, and with a Fourier series that is smoother from one line to the next, each time with other random shifts. That changes the given tables of Seebeck coefficients and conductivities by 4% or less, with a coefficient's size taken as at least 86 μV/K and at most 500. Any that it changes by over 5%, or doesn't give, is null, as is an axis's coefficient wherever its conductivity is. So is any mass or power factor that rests on one, or itself changes by over 10%, or whose best doping isn't settled.", "A Seebeck coefficient is also null where the Fermi level would lie over 0.5 eV beyond the gap, which wasn't calculated."]}, "run_times": {"this_property": ["r²SCAN+SOC single point with band energies, 3 runs (32 atoms, 24 k-points): from 32 s (bands at 5 k-points) to 79 s (bands at 24 k-points) on 16 vCPUs, summing to 2.5 min.", "r²SCAN+SOC single point with band energies (32 atoms, 24 k-points, bands at 117 k-points): 4.8 min on 16 vCPUs (Intel Xeon).", "BoltzTraP2, band interpolation and Boltzmann transport, 3 runs (32 atoms, 48 bands): from 72 s to 85 s (both of those: 166 irreducible k-points) on 4 vCPUs (Intel Xeon), summing to 3.9 min.", "BoltzTraP2, band interpolation and search for valleys (32 atoms, 48 bands, 55 irreducible k-points): 3 s on 4 vCPUs (Intel Xeon).", "Together these used 2.2 vCPU-hours."]}}